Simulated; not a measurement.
{"formula": "Zr4Nb2C3Sb3", "space_group": "C2/c", "property": "electric field gradients and quadrupole couplings", "method": {"name": "r²SCAN", "program": "dft", "known_error": "In our tests on 74 crystals, 83 quadrupole couplings of various elements lay typically 10% from the measured ones, and within 25% four times in five, though small ones can be far off."}, "notes": ["The gradients are for atoms at rest. Vzz is the tensor's principal value of largest size. A coupling is the size of eQVzz/h, for the isotope's tabulated quadrupole moment Q (Stone, IAEA, INDC(NDS)-0833, 2021). A site's number counts its element's sites in the structure's order.", "Spin–orbit coupling is left out, which can move the gradients at and beside Sb. In our tests it moved some heavy elements' by next to nothing, and Bi's in Bi₂Se₃ by over half."], "caution": "Some of these results are doubtful; see the notes after them.", "structure": {"cell": {"a": 10.316, "b": 5.985, "c": 13.879, "beta": 104.33}, "sites": [["Zr", "8f", 0.1136, 0.0807, 0.0903], ["Zr", "8f", 0.2185, 0.0845, 0.4098], ["Nb", "8f", 0.0581, 0.4152, 0.9202], ["C", "4c", 0.25, 0.25, 0], ["C", "8f", 0.0824, 0.2527, 0.5], ["Sb", "4e", 0, 0.9003, 0.25], ["Sb", "8f", 0.1587, 0.424, 0.2496]], "relaxed_in": "r²SCAN", "starting_structure": "a calculated one from the Open Quantum Materials Database"}, "values": {"sites": {"Zr1": {"Vzz_1e21_V_per_m2": 2.01, "asymmetry": 0.2, "isotope": "91Zr", "quadrupole_coupling_size_MHz": 8.53, "highest_NQR_line_MHz": 2.54}, "Zr2": {"Vzz_1e21_V_per_m2": 1.73, "asymmetry": 0.28, "isotope": "91Zr", "quadrupole_coupling_size_MHz": 7.38, "highest_NQR_line_MHz": 2.18}, "Nb": {"Vzz_1e21_V_per_m2": 3.64, "asymmetry": 0.36, "isotope": "93Nb", "quadrupole_coupling_size_MHz": 28.2, "highest_NQR_line_MHz": 4.65}, "C1": {"Vzz_1e21_V_per_m2": -0.23, "asymmetry": 0.28}, "C2": {"Vzz_1e21_V_per_m2": -0.13, "asymmetry": 0.29}, "Sb1": {"Vzz_1e21_V_per_m2": -16.2, "asymmetry": 0.7, "Vzz_axis": "at 43° to its shortest bond (to Zr)", "isotope": "121Sb", "quadrupole_coupling_size_MHz": 213, "highest_NQR_line_MHz": 59.3}, "Sb2": {"Vzz_1e21_V_per_m2": -17.1, "asymmetry": 0.73, "Vzz_axis": "at 43° to its shortest bond (to Zr)", "isotope": "121Sb", "quadrupole_coupling_size_MHz": 225, "highest_NQR_line_MHz": 62.2}}}, "ground_state": {"method": "r²SCAN", "program": "dft", "energy_above_hull_meV_per_atom": 51, "magnetic_order": "none"}, "notes_on_the_results": {"notes": ["By Löwdin's projections, Sb1's p orbital along the axis of Vzz holds 1.31 electrons, and the two across it 1.14 each on average; Sb2's p orbital along the axis of Vzz holds 1.31 electrons, and the two across it 1.14 each on average. These counts move charge from anions to cations, so they compare only between sites with like neighbours, and to about 0.03 electron. In our tests an imbalance of under 0.2 electron followed the gradient poorly.", "At Zr1, Zr2, Nb, C1 and C2, a coarser mesh of k-points may change the gradient by up to a quarter, or by 0.04 × 10²¹ V/m² where it is small."]}, "run_times": {"this_property": ["r²SCAN single point with electric field gradients, 2 runs (24 atoms): 21 s (243 k-points) and 68 s (484 k-points) on 16 vCPUs.", "r²SCAN single point (24 atoms, 243 k-points): 45 s on 16 vCPUs (Intel Xeon).", "Together these used 36 vCPU-minutes."]}}